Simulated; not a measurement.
{"formula": "Cu6Au5Ge", "space_group": "Immm", "property": "orbital make-up of the electronic states", "method": {"name": "r²SCAN, with Löwdin's projections of the states", "program": "our DFT code", "known_error": "In our tests on 61 crystals, our DFT code and VASP agreed within 0.05 eV on a centre and 1 point on a share nine times in ten, but another choice of orbitals often changes a share by 10 to 60% of itself, and typically moves a centre by 0.1 eV, or by 0.3 for an early metal's d and 0.7 for a metal's p."}, "notes": ["Our DFT code projects the states on free atoms' orbitals, made orthogonal by Löwdin's method, and our own script averages over energy, so counts and shares are approximate.", "A shell's centre is the mean energy of the middle 80% of its filled states, over all its element's atoms, and its marks are the means around their 10% and 90% points. Its count includes its share of the bonds, so a formally empty shell has one too.", "Energies are from the Fermi level, and states are counted down to −12 eV, or −17 for Ge 4s and Ge 4p. A shell may have gaps between its marks, so its centre is a mean and needn't be a level. Weight in a distant band can pull a mark far out, and the centre too.", "Densities of states are of both spins, and are converged to about 5%, except beside narrow peaks and in dips. Those at the Fermi level are averaged over about 0.1 eV, so beside a steep edge they take in its tail.", "These states are calculated without spin–orbit coupling, which would split Au 5d."], "caution": "Some of these results are doubtful; see the notes after them.", "structure": {"cell": {"a": 4.363, "b": 6.048, "c": 13.078}, "sites": [["Cu", "4g", 0, 0.2787, 0], ["Cu", "8l", 0, 0.234, 0.3412], ["Au", "2b", 0, 0.5, 0.5], ["Au", "4i", 0, 0, 0.1615], ["Au", "4j", 0.5, 0, 0.3181], ["Ge", "2c", 0.5, 0.5, 0]], "relaxed_in": "r²SCAN", "starting_structure": "a calculated one from the Alexandria database"}, "values": {"filled_shells": {"Cu 3d": {"electrons_per_atom": 9.8, "centre_eV": -2.83, "lower_mark_eV": -4.8, "upper_mark_eV": -2.0}, "Au 5d": {"electrons_per_atom": 9.8, "centre_eV": -4.78, "lower_mark_eV": -6.4, "upper_mark_eV": -2.4}, "Ge 4s": {"electrons_per_atom": 1.6, "centre_eV": -8.95, "lower_mark_eV": -11.1, "upper_mark_eV": -1.7}, "Ge 4p": {"electrons_per_atom": 3.3, "centre_eV": -4.23, "lower_mark_eV": -7.4, "upper_mark_eV": -0.6}}, "states_at_the_fermi_level_per_eV_per_atom": 0.27, "mean_states_per_eV_per_atom_in_ranges_from_the_fermi_level": {"−1.5 to 0 eV": 0.35, "−0.3 to 0 eV": 0.28, "0 to 0.3 eV": 0.27, "0 to 1.5 eV": 0.25}, "shares_at_the_fermi_level_percent": {"Cu 3d": 19, "Ge 4p": 15, "Au 5d": 12, "Ge 4s": 3, "the rest": 51}, "states_at_the_fermi_level_per_eV_per_atom_of_its_element": {"Cu 3d": 0.11, "Au 5d": 0.078, "Ge 4s": 0.089, "Ge 4p": 0.48}}, "ground_state": {"method": "r²SCAN", "program": "our DFT code", "energy_above_hull_meV_per_atom": 34, "magnetic_order": "none"}, "notes_on_the_results": {"notes": ["Within 1.5 eV of the Fermi level the density of states, per eV and atom and averaged over about 0.1 eV, is highest (0.46) at the lower end of that range. Within 1.5 eV of the Fermi level it is lowest (0.23) at +1.10 eV.", "The rest of the states lies in shells that aren't named, such as most elements' outer s, or in no orbital, as between the atoms. At the Fermi level it is so large that the named shells are a poor description. Most metals' empty p shells aren't projected on, so their neighbours' counts and shares take in part of that weight."]}, "run_times": {"this_property": ["Our DFT code, r²SCAN single point with density of states (12 atoms, 9×9×9 k-mesh, 16×16×16 k-mesh for the density of states): 94 s on 16 vCPUs (Intel Xeon)."]}}